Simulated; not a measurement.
{"formula": "Rh5Ga6", "space_group": "Immm", "property": "electron–phonon coupling and superconductivity", "method": {"name": "Harmonic phonons and their coupling to the electrons by linear response in r²SCAN, without spin–orbit coupling, and then the isotropic Eliashberg equations, with an assumed μ* of 0.13, the conventional value (arXiv:cond-mat/9604124), which we take at the phonons' root mean square energy", "program": "dft", "known_error": "In our tests on 39 superconductors it gave 0.3 to 5.5 times the measured transition temperature, and typically 1.3 times, on 20 its λ was typically 1.5 times the value inferred from experiment, and a few metals that hardly superconduct, or don't, got transitions of up to 12 K."}, "notes": ["The mesh of phonons stands for a supercell 13 Å wide. The electrons' smearing of 0.4 eV, with which the phonons were calculated, can hide a weak charge-density wave. For the sums over the Fermi surface, the phonons and their coupling were interpolated onto a much denser mesh.", "A transition temperature of zero means that none was found down to 0.1 K."], "caution": "Some of these results are doubtful; see the notes after them.", "structure": {"cell": {"a": 4.24, "b": 5.828, "c": 12.732}, "sites": [["Rh", "2a", 0, 0, 0], ["Rh", "4i", 0, 0, 0.3271], ["Rh", "4j", 0.5, 0, 0.1608], ["Ga", "4h", 0, 0.2311, 0.5], ["Ga", "8l", 0, 0.2599, 0.1612]], "relaxed_in": "r²SCAN", "starting_structure": "a calculated one from the Alexandria database"}, "values": {"electron_phonon_coupling_lambda": 0.31, "lambda_by_the_element_that_moves": {"Rh": 0.17, "Ga": 0.14}, "three_lowest_branches_share_of_lambda_percent": 23, "most_strongly_coupled_share_of_the_zone_that_gives_half_of_lambda_percent": 41, "superconducting_temperature_K": 0.0, "superconducting_temperature_at_other_mu_star_K": {"0.10": 0.1, "0.16": 0}, "superconducting_temperature_anisotropic_K": 0.0, "sommerfeld_coefficient_with_phonon_enhancement_mJ_per_K2_per_mol_of_formula_units": 9.9, "states_of_both_spins_at_fermi_level_per_eV_per_atom": 0.29, "plasma_energy_eV": 4.3, "root_mean_square_fermi_speed_1e6_m_per_s": 0.59, "coupling_weighted_logarithmic_mean_phonon_energy_meV": 14, "coupling_weighted_root_mean_square_phonon_energy_meV": 16, "lambda_times_mean_square_phonon_energy_meV2": 84, "phonon_energy_below_which_half_of_lambda_lies_meV": 14, "highest_phonon_energy_meV": 32}, "ground_state": {"method": "r²SCAN", "program": "dft", "energy_above_hull_meV_per_atom": 10, "magnetic_order": "none"}, "notes_on_the_results": {"notes": ["With an eighth of the points on the mesh for the Fermi surface, λ comes out within 1%. The full mesh's density of states is within 3% of the converged one. The phonons' own mesh wasn't refined. The phonons were calculated directly at none of the wavevectors that would double the primitive cell, so an instability there could be missed."]}, "run_times": {"this_property": ["r²SCAN single point, 2 runs (11 atoms): 16 s (64 k-points) and 27 s (540 k-points) on 4 vCPUs (Intel Xeon).", "r²SCAN relaxation (11 atoms, 243 k-points, 3 steps): 6 s on 16 vCPUs (Intel Xeon).", "r²SCAN DFPT electron–phonon coupling with its ground state, Boltzmann resistivity and Eliashberg equations (11 atoms, 243 k-points, 9-point q-mesh, 4,608-point fine k- and q-mesh): 60 min on 60 vCPUs (AMD EPYC).", "Together these used 60 vCPU-hours."]}}